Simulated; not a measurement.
{"formula": "SrAl2O4", "space_group": "P6_122", "property": "elastic stiffness", "method": {"name": "r²SCAN, from the stresses under strains of about 1% with the atoms relaxed, at 0 K", "program": "dft", "known_error": "In our tests of r²SCAN on semiconductors and insulators without moments, the bulk modulus was typically 6% from the measured one (167 crystals), and the shear modulus 4%, mostly too high (57)."}, "notes": ["The constants are the independent ones, in Voigt's notation, with x along a and y in the plane of a and b.", "The first three moduli are a polycrystal's, as Hill's means of Reuss's and Voigt's bounds, and they give the sound speeds and the Debye temperature. The hydrostatic bulk modulus is a single crystal's, in the limit of zero pressure. The minimum conductivity is Cahill's estimate of what vibrations alone would carry in the same solid fully disordered, at high temperature, and isn't the crystal's.", "An elastically stable crystal can still have unstable vibrations.", "The remaining notes are on the crystal's structure and ground state.", "The gap in r²SCAN is typically 20 to 30% too narrow, by our tests."], "caution": "The crystal's structure or ground state is in some doubt; see the notes after the results.", "values": {"bulk_modulus_GPa": 96.2, "shear_modulus_GPa": 46.0, "young_modulus_GPa": 119, "poisson_ratio": 0.29, "elastically_stable": true, "elastic_constants_GPa": {"C11": 172, "C12": 82.5, "C13": 54.8, "C33": 146, "C44": 43.4}, "density_g_per_cm3": 3.56, "hydrostatic_bulk_modulus_GPa": 95.2, "bulk_modulus_bounds_GPa": [95.2, 97.2], "shear_modulus_bounds_GPa": [45.8, 46.3], "universal_anisotropy_index": 0.08, "bulk_over_shear_modulus": 2.09, "young_moduli_along_x_y_z_GPa": [127, 127, 122], "linear_compressibilities_along_x_y_z_per_TPa": [2.92, 2.92, 4.66], "longitudinal_sound_speed_km_per_s": 6.65, "transverse_sound_speed_km_per_s": 3.59, "mean_sound_speed_km_per_s": 4.01, "debye_temperature_K": 499, "minimum_lattice_thermal_conductivity_W_per_m_K": 1.3}, "structure": {"cell": {"a": 5.131, "c": 25.206}, "sites": [["Sr", "6b", -0.0018, -0.0036, 0.25], ["Al", "12c", 0.2931, 0.6427, 0.6487], ["O", "6a", 0.6616, 0, 0], ["O", "6b", 0.4201, 0.8402, 0.25], ["O", "12c", 0.0096, 0.3692, 0.1837]], "relaxed_in": "r²SCAN", "starting_structure": "a calculated one from the Alexandria database"}, "ground_state": {"method": "r²SCAN", "program": "dft", "energy_above_hull_meV_per_atom": 11, "magnetic_order": "none"}, "notes_on_the_results": {"notes": ["The remaining notes are on the crystal's structure and ground state.", "The crystal lies 11 meV per atom above another structure of this formula, a measured one (COD 2002284) in space group P2_1."]}, "run_times": {"this_property": ["r²SCAN relaxation in a fixed cell for the elastic constants, 5 runs (42 atoms, 72 k-points): from 19 s (1 step) to 1.8 min (8 steps) on 16 vCPUs (AMD EPYC), summing to 4.8 min."]}}